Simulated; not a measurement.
{"formula": "Mg3HgO4", "space_group": "Cmmm", "property": "point defect", "of": {"defect": "N on O's site", "site": ["O", "4h", 0.2184, 0, 0.5]}, "method": {"name": "HSE06 supercell at one k-point, with the atoms held where r²SCAN left them after a search in PBEsol, and corrected for its size", "program": "VASP 6.6.1, with our DFT code for the band gap and the permittivities, and pydefect 0.10.1 for the correction", "known_error": "Only two deep acceptors' levels were checked, which were 0.06 and 0.13 eV deeper than measured."}, "notes": ["Each charge's spin was chosen at a k-point that splits degenerate levels, and in PBEsol unless another came close there, so a higher one may be the true one. Only the nearest neighbours are listed, so longer bonds may be left out.", "The remaining notes are on the crystal's structure and ground state.", "The gap in r²SCAN is typically 20 to 30% too narrow, by our tests."], "structure": {"cell": {"a": 6.297, "b": 8.805, "c": 3.1}, "sites": [["Mg", "2a", 0, 0, 0], ["Mg", "4f", 0.25, 0.25, 0.5], ["Hg", "2b", 0.5, 0, 0], ["O", "4h", 0.2184, 0, 0.5], ["O", "4i", 0, 0.2371, 0]], "relaxed_in": "r²SCAN", "starting_structure": "a guess, made by putting other elements into a known structure and scaling its cell"}, "values": {"host_band_gap_eV": 2.15, "stable_charges": [1, 0, -1], "transition_levels": [{"charges": "+1/0", "above_valence_band_eV": 0.6, "below_conduction_band_eV": 1.54}, {"charges": "0/-1", "above_valence_band_eV": 1.0, "below_conduction_band_eV": 1.14}]}, "ground_state": {"method": "r²SCAN", "program": "our DFT code", "energy_above_hull_meV_per_atom": 171, "magnetic_order": "none"}, "notes_on_the_results": {"notes": ["Charges from +1 to −1 were calculated, in a supercell of 96 atoms whose images lie 10.8 Å apart. There, at one mean-value k-point, away from Γ, VASP relaxed ten defect structures with PBEsol, and then, with r²SCAN, the best at each charge that the defect held. A relaxation stops, often at its first step in the second functional, once it is predicted to gain under 4 meV more in the first or 8 meV in the second, and that gain is counted. One that runs out of steps may have up to 50 meV left. The size correction (after Kumagai and Oba) uses a static permittivity of 18 to 22 by axis. Of two sites it is on the one that is lowest at a charge of −1, by 0.04 eV in PBEsol. Its other charges were started only there, and on another site its levels may differ.", "VASP then ran HSE06 on four of the defect's structures and on the perfect cell, with the atoms held. Those are the states that were stable in r²SCAN or might become so, and the hybrid hasn't tested any other charge. The valence-band top is the perfect cell's highest level, moved by r²SCAN's step from its k-point to the true top, and the gap of 2.1 eV is HSE06's by our DFT code. These values leave out spin–orbit coupling, which narrows the ground state's gap by 0.05 eV.", "As the Fermi level rises through the gap, the defect's charge goes from +1 to 0, then −1. (+1/0) lies 0.60 eV above the valence-band top and 1.54 eV below the conduction-band bottom. (0/−1) lies 1.00 eV above the valence-band top and 1.14 eV below the conduction-band bottom.", "Counting from the valence-band top, the study from r²SCAN's energies, in the same gap, has (+1/0) at 0.84 eV; (0/−1) at 1.21 eV.", "At a charge of −1, it has 4 Mg at 2.14 to 2.20 Å and 2 Hg at 2.20 Å, where O had 4 Mg at 2.07 to 2.21 Å and 2 Hg at 2.35 Å. At a charge of 0, with one unpaired electron and 45% of the atoms' spin on one N, it has 4 Mg at 2.19 to 2.24 Å and 2 Hg at 2.25 Å, where O had 4 Mg at 2.07 to 2.21 Å and 2 Hg at 2.35 Å. At a charge of +1, with two unpaired electrons and 40% of the atoms' spin on one N, it has 2 Hg at 2.21 Å and 4 Mg at 2.25 to 2.28 Å, where O had 4 Mg at 2.07 to 2.21 Å and 2 Hg at 2.35 Å."]}, "run_times": {"this_property": ["Our DFT code, r²SCAN single point (8 atoms, 120 k-points): 4 s on 4 vCPUs (AMD EPYC).", "Our DFT code, HSE06 single point with band energies (8 atoms, 225 k-points, bands at 4 k-points): 50 s on 16 vCPUs (AMD EPYC).", "Our DFT code, r²SCAN single point with band energies (8 atoms, 250 k-points, bands at 4 k-points): 4 s on 4 vCPUs (AMD EPYC).", "Our DFT code, r²SCAN DFPT Γ-point phonons, permittivity and Born charges with their ground state (8 atoms, 180 k-points, further k-points of its own for the field's response): 21 s on 16 vCPUs (AMD EPYC).", "pydefect, finite-size charge corrections, 18 runs: 2 to 3 s each on 4 vCPUs (AMD EPYC), summing to 43 s.", "Its runs, timed or not, include those on the perfect crystal, and the semilocal search for the defect's structures."]}}